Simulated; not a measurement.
{"material": "amorphous SiO₂/largely crystalline HfO₂ with an oxide layer of 75% Dy and 25% Ce", "family": "dipole layers between amorphous silica and largely crystalline hafnia", "design": {"dopant": "Ce", "codopant": "Dy", "share": 75}, "added_cations_1e14_per_cm2": {"Ce": 1.81, "Dy": 5.44}, "method": "Learned potentials made this structure. NEP89 quenched the two films, and PET-MAD relaxed them, and then, with every mass set to 25 u, melted the middle of the stack at 5000 K, held it at 3200 K for 4.5 ps, cooled it to 1400 K in 9 ps and then to 100 K, and relaxed it. r²SCAN in our DFT code at 500 eV (PAW, Γ point, dipole correction) then relaxed it for up to 12 steps, towards 0.12 eV/Å. Atoms tagged 0 stayed where the potentials put them, and those tagged 2 moved as one body. The undoped stacks' and crystalline oxides' values were calculated beforehand in our DFT code, with the same PAW files. A threshold shift is the vacuum step of a blank, which is the same stack with a layer of HfO₂, less this stack's. The learned potential is poor for open 4f shells, so it melted Y in place of Dy, and only the DFT relaxation tells the two apart. There Dy is trivalent, with its 4f electrons held in the core, so their levels are left out of the gap.", "check_against_measurements": "This method missed its check: for six elements, differences between mean shifts were 0.32 V off, where 0.25 was allowed and predicting no change gives 0.44. That supports a large change's direction, and not its size. The other quantities are unchecked. No measured shift was compared for Ce. Measured with Dy alone, in other stacks: about −0.25 V from a 1 nm cap, of which an unknown share reached the interface (Van Elshocht et al., Journal of Vacuum Science and Technology B 27, 209, 2009).", "limits": "There is no silicon channel, gate metal or fixed charge, and the layer was put at the interface by hand. The potentials have no explicit long-range electrostatics. PET-MAD's energies favour large dipoles more than r²SCAN's do, so it probably exaggerates differences between layers. The slab's free faces can set its gap. The melt's height is fixed by an assumed volume for each oxide, which the added thickness mostly repeats.", "note": "This is one small glass. Its step scatters from glass to glass by 0.6 to 1.2 V, depending on the layer, so only the mean of many is a prediction. A state's shares are as our DFT code divides it among the atoms, and another division would give other shares.", "caution": "Some of these results are doubtful; see the notes after them.", "zero_of_the_shifts": "The blank only adds HfO₂ to HfO₂, which should shift nothing, yet its vacuum step lies 0.26 ± 0.05 V from that of the stack with no layer, for an unknown cause. So the zero of these shifts is unsure by about that much, and those from the blank were mostly more negative than the measured ones.", "threshold_shift_of_all_cells_V": {"mean": -0.515, "standard_error": 0.065, "cells": 123, "mean_from_the_stack_with_no_layer": -0.246}, "r2SCAN": {"vacuum_step_hafnia_less_silica_eV": -0.476, "slab_gap_eV": 1.251, "highest_filled_state_shares": {"Si": 0.0, "O": 0.95, "Hf": 0.05, "Dy": 0.0, "Ce": 0.0}, "lowest_empty_state_shares": {"Si": 0.0, "O": 0.04, "Hf": 0.0, "Dy": 0.0, "Ce": 0.95}, "threshold_shift_V": -0.772, "largest_force_left_eV_per_angstrom": 0.306, "dopants": {"Ce": {"effective_coordination_number": 5.66, "oxygen_bond_angstrom": 2.272, "share_of_its_oxygens_on_Si": 0.42, "share_of_its_oxygens_on_Hf": 0.5}, "Dy": {"effective_coordination_number": 5.27, "oxygen_bond_angstrom": 2.277, "share_of_its_oxygens_on_Si": 0.68, "share_of_its_oxygens_on_Hf": 0.43}}, "Si_O_Si_bridges": 39, "oxygens_on_one_Si": 18, "O_O_bonds": 0}, "structure_from_the_learned_potentials": {"cell_angstrom": [10.5, 10.5, 29.0], "elements": "Si O O O O O O Si O Si O O Si O Si Si O O O O O O O Si O Si Si Si O Si O O Si O Si O O O Si Si O O O O O O Si Si O O O O O O Si Si O O O O O Si Si O O O O Si O Si O Si Hf O O Hf O O Hf Hf Hf O O Hf O O Hf O O O O O O Hf Hf O O Hf O O O O O O O O Hf O O Hf O O Hf Hf O O Hf O O O O O O Hf O Hf O O O Hf O O O Hf Hf Hf Hf O O O O O Hf Hf O O O O Dy O O Ce O O Dy O Dy O O Ce O O Dy Dy Dy", "tags": "111010101010111010011001010101100011111010010110000111001101001101000001211112221112221121212212111211121112221221221211222121111212212121212222111111111111111111111", "positions_angstrom": [[0.026, 6.398, 14.269], [2.816, 9.981, 10.911], [4.085, 5.945, 17.444], [4.388, 4.452, 5.964], [3.768, 5.89, 12.822], [7.135, 4.186, 5.897], [2.039, 4.621, 11.162], [8.097, 5.47, 6.273], [5.401, 3.517, 11.459], [2.338, 1.19, 5.709], [6.5, 1.615, 9.678], [5.652, 2.505, 7.342], [5.837, 7.778, 9.486], [6.625, 6.396, 10.013], [1.262, 1.12, 15.299], [0.326, 8.301, 8.334], [9.02, 0.099, 10.23], [5.387, 7.601, 7.942], [7.51, 8.94, 6.876], [7.908, 4.128, 10.112], [4.749, 10.293, 15.866], [2.685, 3.723, 7.677], [7.8, 0.941, 7.466], [2.31, 5.926, 12.085], [9.202, 10.196, 5.32], [6.031, 2.05, 11.267], [0.176, 9.542, 5.652], [4.315, 8.788, 16.238], [9.549, 5.746, 5.572], [1.341, 3.134, 11.116], [8.464, 8.392, 11.681], [5.148, 8.707, 5.68], [6.307, 1.23, 8.114], [0.181, 9.492, 7.266], [2.805, 8.466, 10.343], [0.79, 6.668, 15.693], [9.55, 8.205, 9.312], [4.4, 8.009, 10.221], [7.324, 5.134, 9.054], [5.132, 10.328, 5.937], [10.427, 3.028, 11.818], [1.743, 5.409, 5.737], [5.978, 4.854, 8.178], [2.172, 7.346, 11.331], [0.517, 6.892, 7.544], [3.424, 1.652, 9.368], [3.36, 1.01, 10.89], [0.481, 6.482, 5.97], [0.49, 7.967, 5.184], [2.345, 2.781, 5.251], [3.814, 0.568, 5.391], [6.941, 8.946, 9.691], [1.785, 8.494, 9.081], [9.491, 5.208, 14.637], [2.765, 4.144, 6.106], [6.256, 7.944, 6.612], [5.554, 4.87, 14.691], [4.833, 0.973, 11.564], [8.501, 5.274, 7.848], [7.398, 1.934, 12.119], [6.557, 0.323, 5.274], [7.849, 10.387, 6.205], [8.267, 8.053, 13.229], [2.942, 8.104, 15.778], [1.267, 0.123, 5.079], [1.07, 2.716, 9.493], [5.297, 0.058, 7.562], [2.272, 2.344, 8.422], [1.971, 1.234, 7.292], [5.749, 4.013, 6.788], [7.004, 6.656, 5.993], [8.513, 9.109, 10.228], [9.985, 2.202, 23.485], [7.356, 6.707, 13.429], [7.123, 4.169, 20.184], [0.454, 5.646, 19.861], [2.375, 2.014, 11.683], [3.587, 3.951, 23.912], [2.145, 7.45, 22.39], [4.736, 5.699, 23.478], [3.006, 3.963, 18.306], [1.079, 3.002, 18.052], [7.201, 0.181, 20.201], [9.983, 5.701, 23.494], [5.985, 5.7, 21.893], [6.027, 0.449, 23.86], [0.311, 2.278, 19.821], [1.856, 3.902, 20.224], [8.835, 7.452, 23.921], [6.558, 1.269, 15.173], [8.839, 0.458, 23.92], [1.838, 0.612, 19.973], [8.836, 3.95, 23.916], [4.734, 9.197, 23.484], [0.466, 9.097, 19.841], [0.735, 9.195, 21.909], [9.914, 0.36, 20.041], [8.29, 4.067, 18.594], [2.686, 4.173, 16.093], [0.778, 3.953, 23.858], [7.156, 7.489, 20.14], [4.583, 7.418, 19.884], [9.838, 7.385, 19.947], [3.263, 9.198, 22.096], [6.96, 9.264, 18.03], [8.28, 3.746, 16.467], [3.049, 7.318, 18.604], [8.514, 2.202, 22.096], [0.779, 0.451, 23.859], [7.4, 7.452, 22.387], [1.597, 0.403, 16.761], [3.587, 7.449, 23.911], [9.986, 9.201, 23.496], [5.804, 5.712, 19.8], [8.513, 9.204, 22.109], [3.259, 5.7, 22.095], [8.438, 0.268, 18.642], [0.742, 2.2, 21.903], [4.402, 4.408, 19.568], [8.416, 7.672, 16.382], [0.733, 5.704, 21.907], [3.266, 2.198, 22.102], [6.028, 3.956, 23.859], [6.908, 9.783, 15.8], [3.588, 0.448, 23.915], [5.747, 9.249, 19.77], [9.65, 9.133, 18.21], [1.204, 5.894, 13.277], [7.001, 5.78, 18.05], [7.401, 0.452, 22.392], [1.869, 7.371, 20.298], [8.512, 5.703, 22.106], [6.027, 7.446, 23.855], [8.361, 7.438, 18.408], [7.398, 3.953, 22.387], [3.026, 0.324, 18.388], [4.734, 2.2, 23.491], [7.662, 9.3, 14.059], [5.988, 2.206, 21.908], [4.205, 8.955, 17.881], [0.777, 7.452, 23.868], [5.988, 9.196, 21.902], [2.149, 3.949, 22.386], [2.15, 0.448, 22.388], [8.99, 2.182, 18.575], [1.739, 8.903, 18.279], [9.577, 5.617, 18.14], [2.655, 1.513, 14.619], [8.904, 2.206, 10.55], [1.715, 5.7, 18.264], [5.584, 7.898, 15.75], [0.369, 4.381, 16.441], [9.793, 7.764, 13.826], [4.438, 0.158, 19.74], [5.845, 5.33, 12.361], [0.274, 2.465, 15.42], [8.58, 1.958, 15.037], [0.24, 0.019, 14.679], [3.767, 2.111, 17.657], [3.697, 5.918, 15.296], [8.526, 0.318, 16.509], [9.759, 4.021, 20.109], [7.437, 5.832, 15.612], [0.32, 8.955, 16.201], [4.466, 1.998, 15.504]]}, "structure_after_r2SCAN": {"cell_angstrom": [10.5, 10.5, 29.0], "elements": "Si O O O O O O Si O Si O O Si O Si Si O O O O O O O Si O Si Si Si O Si O O Si O Si O O O Si Si O O O O O O Si Si O O O O O O Si Si O O O O O Si Si O O O O Si O Si O Si Hf O O Hf O O Hf Hf Hf O O Hf O O Hf O O O O O O Hf Hf O O Hf O O O O O O O O Hf O O Hf O O Hf Hf O O Hf O O O O O O Hf O Hf O O O Hf O O O Hf Hf Hf Hf O O O O O Hf Hf O O O O Dy O O Ce O O Dy O Dy O O Ce O O Dy Dy Dy", "tags": "111010101010111010011001010101100011111010010110000111001101001101000001211112221112221121212212111211121112221221221211222121111212212121212222111111111111111111111", "positions_angstrom": [[0.044, 6.232, 14.133], [2.715, 10.016, 10.922], [3.929, 5.791, 16.886], [4.388, 4.452, 5.964], [3.799, 5.724, 12.435], [7.135, 4.186, 5.897], [1.851, 4.657, 10.953], [8.097, 5.47, 6.273], [5.411, 3.344, 11.386], [2.338, 1.19, 5.709], [6.525, 1.537, 9.685], [5.652, 2.505, 7.342], [5.799, 7.821, 9.482], [6.602, 6.43, 9.974], [1.006, 0.756, 14.845], [0.326, 8.301, 8.334], [9.036, 0.081, 10.179], [5.387, 7.601, 7.942], [7.51, 8.94, 6.876], [7.843, 4.155, 10.144], [4.581, 9.846, 15.269], [2.685, 3.723, 7.677], [7.8, 0.941, 7.466], [2.283, 5.891, 11.909], [9.202, 10.196, 5.32], [6.032, 1.893, 11.272], [0.176, 9.542, 5.652], [4.144, 8.328, 15.604], [9.549, 5.746, 5.572], [1.276, 3.127, 11.04], [8.525, 8.286, 11.527], [5.148, 8.707, 5.68], [6.307, 1.23, 8.114], [0.181, 9.492, 7.266], [2.761, 8.504, 10.348], [0.585, 6.457, 15.633], [9.488, 8.188, 9.204], [4.357, 8.07, 10.201], [7.318, 5.16, 9.046], [5.132, 10.328, 5.937], [10.378, 2.952, 11.758], [1.743, 5.409, 5.737], [5.978, 4.854, 8.178], [2.097, 7.37, 11.298], [0.517, 6.892, 7.544], [3.423, 1.649, 9.369], [3.324, 1.018, 10.895], [0.481, 6.482, 5.97], [0.49, 7.967, 5.184], [2.345, 2.781, 5.251], [3.814, 0.568, 5.391], [6.9, 8.99, 9.676], [1.766, 8.525, 9.071], [9.469, 5.027, 14.27], [2.765, 4.144, 6.106], [6.256, 7.944, 6.612], [5.556, 4.651, 14.27], [4.801, 0.858, 11.565], [8.501, 5.274, 7.848], [7.412, 1.742, 12.134], [6.557, 0.323, 5.274], [7.849, 10.387, 6.205], [8.289, 7.904, 13.046], [2.974, 7.586, 14.819], [1.267, 0.123, 5.079], [1.018, 2.65, 9.44], [5.297, 0.058, 7.562], [2.272, 2.344, 8.422], [1.971, 1.234, 7.292], [5.749, 4.013, 6.788], [7.004, 6.656, 5.993], [8.497, 9.1, 10.142], [9.73, 1.755, 23.127], [7.378, 6.576, 13.198], [6.872, 3.755, 19.808], [0.272, 5.23, 19.496], [2.394, 2.111, 11.643], [3.332, 3.504, 23.554], [1.89, 7.002, 22.032], [4.48, 5.252, 23.12], [2.685, 3.358, 17.934], [0.741, 2.528, 17.679], [6.89, -0.21, 19.889], [9.728, 5.254, 23.136], [5.73, 5.253, 21.535], [5.772, 0.002, 23.501], [0.02, 1.833, 19.485], [1.622, 3.4, 19.861], [8.58, 7.005, 23.562], [6.445, 0.93, 15.135], [8.584, 0.011, 23.562], [1.525, 0.15, 19.54], [8.581, 3.503, 23.557], [4.479, 8.749, 23.126], [0.216, 8.684, 19.505], [0.48, 8.747, 21.55], [9.609, -0.049, 19.76], [8.095, 3.678, 18.255], [2.582, 3.665, 15.811], [0.523, 3.506, 23.5], [6.917, 7.056, 19.786], [4.352, 7.012, 19.398], [9.611, 6.939, 19.658], [3.008, 8.751, 21.738], [6.65, 8.948, 17.697], [8.334, 3.481, 16.109], [2.788, 6.897, 18.157], [8.259, 1.755, 21.738], [0.524, 0.004, 23.5], [7.145, 7.004, 22.028], [1.222, -0.027, 16.291], [3.332, 7.002, 23.552], [9.731, 8.753, 23.137], [5.574, 5.287, 19.417], [8.258, 8.756, 21.751], [3.004, 5.252, 21.737], [8.15, -0.119, 18.361], [0.486, 1.753, 21.544], [4.173, 4.039, 18.986], [8.23, 7.389, 16.099], [0.478, 5.257, 21.548], [3.011, 1.751, 21.743], [5.773, 3.509, 23.5], [6.706, 9.379, 15.582], [3.332, 0.0, 23.556], [5.503, 8.823, 19.456], [9.328, 8.724, 18.0], [1.34, 5.762, 13.25], [6.809, 5.371, 17.678], [7.146, 0.005, 22.034], [1.644, 6.942, 19.918], [8.257, 5.255, 21.747], [5.772, 6.999, 23.496], [8.173, 6.994, 18.141], [7.143, 3.505, 22.028], [2.667, -0.233, 17.916], [4.479, 1.752, 23.133], [7.704, 9.185, 13.845], [5.733, 1.759, 21.55], [3.769, 8.512, 17.202], [0.522, 7.004, 23.51], [5.733, 8.748, 21.543], [1.894, 3.502, 22.028], [1.895, 0.001, 22.029], [8.673, 1.774, 18.259], [1.406, 8.454, 17.878], [9.391, 5.254, 17.82], [2.444, 1.01, 14.215], [8.878, 2.176, 10.479], [1.572, 5.189, 17.912], [5.572, 7.558, 15.371], [0.067, 3.977, 16.052], [9.815, 7.602, 13.651], [4.052, -0.453, 19.29], [5.894, 5.234, 12.098], [0.09, 2.145, 14.939], [8.485, 1.265, 14.427], [-0.17, -0.169, 14.185], [3.483, 1.531, 17.261], [3.57, 5.447, 14.879], [8.49, -0.201, 16.201], [9.532, 3.621, 19.75], [7.355, 5.501, 15.289], [-0.311, 8.75, 15.872], [4.251, 1.514, 15.176]]}, "notes_on_the_results": {"known_limit": "Where our DFT code holds a lanthanide's 4f shell in the core, it uses pslibrary's PAW files with an added f projector. That projector was set by agreement with VASP, so a repeat in VASP isn't wholly independent. "}, "run_times": ["melt and quench of 2 cells with the learned potential PET-MAD, 64 runs (165 atoms): 2,135 to 6,013 s each on 4 vCPUs (AMD EPYC, Intel Xeon).", "r²SCAN relaxation in our DFT code, 128 runs (165 atoms): 300 to 4,334 s each on 16 vCPUs (AMD EPYC, Intel Xeon).", "HSE06 single point in our DFT code, 4 runs (165 atoms): 596 to 1,143 s each on 16 vCPUs (AMD EPYC, Intel Xeon)."]}